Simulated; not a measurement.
{"formula": "Ca2MnSbO6", "space_group": "P-1", "property": "effective masses", "method": {"name": "r²SCAN+U without spin–orbit coupling or phonons, as the bare bands' conductivity masses, averaged over each edge's carriers at 300 K", "program": "The DFT code and BoltzTraP2 26.3.1"}, "notes": ["A carrier's mass is the harmonic mean over directions.", "The distance to the next band is the least at one k-point, among the states within 0.1 eV of the edge.", "The moments are held in their order, which a real crystal may have lost at 300 K. Another order, even of nearly the same energy, can halve or double a heavy mass.", "Values are capped at 50 mₑ. A heavier mass is only rough, and the interpolation's noise can make it far too light.", "These masses can depend strongly on the U, and with the same U two codes differed by a quarter in one of our tests. Real carriers in such a crystal may hop as small polarons, which are left out.", "The remaining notes are on the crystal's structure and ground state.", "In our tests on oxides, the gap in r²SCAN with a U missed measured ones by 0.5 eV on average, and was about as often too wide as too narrow.", "r²SCAN+U can choose the wrong magnetic order, or give one to a crystal that really has none."], "caution": "Some of these results are doubtful; see the notes after them.", "structure": {"cell": {"a": 5.502, "b": 5.644, "c": 7.573, "alpha": 89.55, "beta": 89.63, "gamma": 85.88}, "sites": [["Ca", "2i", 0.0021, 0.5518, 0.2498], ["Ca", "2i", 0.4838, 0.0514, 0.249], ["Mn", "1a", 0, 0, 0], ["Mn", "1h", 0.5, 0.5, 0.5], ["Sb", "1b", 0, 0, 0.5], ["Sb", "1e", 0.5, 0.5, 0], ["O", "2i", 0.0935, 0.0288, 0.7537], ["O", "2i", 0.184, 0.2772, 0.4508], ["O", "2i", 0.219, 0.3143, 0.0438], ["O", "2i", 0.2961, 0.802, 0.0469], ["O", "2i", 0.3027, 0.7921, 0.4493], ["O", "2i", 0.4085, 0.5343, 0.7455]], "relaxed_in": "r²SCAN+U (U = 1.7 eV on Mn)", "starting_structure": "a calculated one from the Materials Project"}, "values": {"electron_mass_mₑ": 2.1, "electron_masses_by_direction_mₑ": {"at 22° from [1−10]": 1.6, "at 22° from the normal to the ab plane": 1.8, "at 6° from [110]": 3.8}, "electron_density_of_states_mass_mₑ": 2.0, "effective_density_of_conduction_states_at_300_K_per_cm3": 7.2e+19, "distance_to_the_next_conduction_band_of_its_spin_eV": 0.78, "hole_mass_mₑ": 7.5, "hole_masses_by_direction_mₑ": {"at 3° from [110]": 2.7, "at 3° from the normal to the ab plane": "over 50", "at 2° from [1−10]": "over 50"}, "hole_density_of_states_mass_mₑ": 9.8, "effective_density_of_valence_states_at_300_K_per_cm3": 7.7e+20, "distance_to_the_next_valence_band_of_its_spin_eV": 0.02}, "ground_state": {"method": "r²SCAN+U", "program": "dft", "energy_above_hull_meV_per_atom": 0, "magnetic_order": "antiferromagnetic"}, "notes_on_the_results": {"notes": ["Holes: 2.69 mₑ at 3° from [110], 52 at 3° from the normal to the ab plane and 140 at 2° from [1−10], with a harmonic mean of 7.54. Their density-of-states mass, with all bands and valleys, is 9.78 mₑ. At the edge's own wavevector, the next band of its spin lies 0.05 eV lower. Among the states within 0.1 eV of the edge, that vertical distance falls to about 0.02 eV.", "The gap of these bands, 1.44 eV, is well under HSE06's, 2.72, but HSE06 can overstate the gaps of such compounds, so either may be the nearer.", "The magnetic cell is twice as large as the crystal's primitive cell. That folds the bands, so the next band can be the same one, brought from another wavevector."], "on_the_method": {"known_error": "We have no test on magnets or on bands as narrow as its holes', whose masses depend strongly on the functional and the U, and whose real carriers often hop as small polarons."}}, "run_times": {"this_property": ["r²SCAN+U single point with band energies, 5 runs (40 atoms, 90 k-points, spin-polarised): from 81 s (bands at 62 k-points) to 4.6 min (bands at 308 k-points) on 16 vCPUs (AMD EPYC), summing to 16 min.", "BoltzTraP2, band interpolation and Boltzmann transport (40 atoms, 8 bands, 496 irreducible k-points): 7 s on 4 vCPUs (AMD EPYC).", "Together these used 4.3 vCPU-hours."]}}